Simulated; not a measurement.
{"formula": "ZrAuInGa", "space_group": "Pmmm", "property": "orbital make-up of the electronic states", "method": {"name": "r²SCAN, with Löwdin's projections of the states", "program": "our DFT code", "known_error": "In our tests on 61 crystals, our DFT code and VASP agreed within 0.05 eV on a centre and 1 point on a share nine times in ten, but another choice of orbitals often changes a share by 10 to 60% of itself, and typically moves a centre by 0.1 eV, or by 0.3 for an early metal's d and 0.7 for a metal's p."}, "notes": ["Our DFT code projects the states on free atoms' orbitals, made orthogonal by Löwdin's method, and our own script averages over energy, so counts and shares are approximate.", "A shell's centre is the mean energy of the middle 80% of its filled states, over all its element's atoms, and its marks are the means around their 10% and 90% points. Its count includes its share of the bonds, so a formally empty shell has one too.", "Energies are from the Fermi level, and states are counted down to −12 eV, or −17 for Zr 4d, In 5s, In 5p, Ga 4s and Ga 4p. A shell may have gaps between its marks, so its centre is a mean and needn't be a level. Weight in a distant band can pull a mark far out, and the centre too.", "Densities of states are of both spins, and are converged to about 5%, except beside narrow peaks and in dips. Those at the Fermi level are averaged over about 0.1 eV, so beside a steep edge they take in its tail.", "The rest of the states lies in shells that aren't named, such as most elements' outer s, or in no orbital, as between the atoms. Most metals' empty p shells aren't projected on, so their neighbours' counts and shares take in part of that weight.", "These states are calculated without spin–orbit coupling, which would split Au 5d and In 5p."], "structure": {"cell": {"a": 4.121, "b": 4.135, "c": 4.478}, "sites": [["Zr", "1a", 0, 0, 0], ["Au", "1d", 0.5, 0, 0.5], ["In", "1g", 0, 0.5, 0.5], ["Ga", "1f", 0.5, 0.5, 0]], "relaxed_in": "r²SCAN", "starting_structure": "a calculated one from the Alexandria database"}, "values": {"filled_shells": {"Zr 4d": {"electrons_per_atom": 3.3, "centre_eV": -2.17, "lower_mark_eV": -6.2, "upper_mark_eV": -0.4}, "Au 5d": {"electrons_per_atom": 9.6, "centre_eV": -4.99, "lower_mark_eV": -6.0, "upper_mark_eV": -3.3}, "In 5s": {"electrons_per_atom": 1.1, "centre_eV": -6.11, "lower_mark_eV": -9.1, "upper_mark_eV": -2.0}, "In 5p": {"electrons_per_atom": 2.1, "centre_eV": -3.83, "lower_mark_eV": -7.9, "upper_mark_eV": -0.8}, "Ga 4s": {"electrons_per_atom": 1.2, "centre_eV": -6.37, "lower_mark_eV": -9.1, "upper_mark_eV": -2.4}, "Ga 4p": {"electrons_per_atom": 2.2, "centre_eV": -3.27, "lower_mark_eV": -7.4, "upper_mark_eV": -0.8}}, "states_at_the_fermi_level_per_eV_per_atom": 0.31, "mean_states_per_eV_per_atom_in_ranges_from_the_fermi_level": {"−1.5 to 0 eV": 0.52, "−0.3 to 0 eV": 0.36, "0 to 0.3 eV": 0.33, "0 to 1.5 eV": 0.4}, "shares_at_the_fermi_level_percent": {"Zr 4d": 60, "In 5p": 14, "Ga 4p": 10, "Au 5d": 8, "In 5s": 1, "Ga 4s": 1, "the rest": 6}, "states_at_the_fermi_level_per_eV_per_atom_of_its_element": {"Zr 4d": 0.75, "Au 5d": 0.097, "In 5s": 0.015, "In 5p": 0.18, "Ga 4s": 0.013, "Ga 4p": 0.12}}, "ground_state": {"method": "r²SCAN", "program": "our DFT code", "energy_above_hull_meV_per_atom": 72, "magnetic_order": "none"}, "notes_on_the_results": {"notes": ["Within 1.5 eV of the Fermi level the density of states, per eV and atom and averaged over about 0.1 eV, is highest (0.69) at −1.40 eV. Within 1.5 eV of the Fermi level it is lowest (0.30) at +0.05 eV."]}, "run_times": {"this_property": ["Our DFT code, r²SCAN single point with density of states (4 atoms, 648 k-points, 3,840-point k-mesh for the density of states): 46 s on 4 vCPUs (AMD EPYC)."]}}